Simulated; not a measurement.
{"film": "NiAl", "face": "NiAl(100)", "precursor": "Ni(CH2CHCH2)2", "co_reactants": ["Al(CH3)3", "H2"], "about": "A calculated cycle of thermal atomic layer deposition (ALD), in growth on one face of the film itself, so it says nothing of nucleation on another material. Its values are calculated, and use a measurement only where they say so. The precursor and the process may never have been tried, and volatility wasn't calculated. * marks an adsorbed species, (g) a gas and (s) a solid. Formulas show which atoms are joined, and no multiple bonds.", "caveat": "In rev-vdW-DF2's tests of this slab with Cl, CO and an adatom, a finer k-mesh than the energies' moved an energy of adsorption by up to 0.02 eV (1.4%), a wider cell (where the site was the same) by 0.007 eV (0.4%), and more held layers by 0.03 eV (1.9%), where the percentages are of those energies' mean size.", "series": ["Thermal ALD on NiAl(100) with Al(CH3)3 and then H2, in which the metal's precursor changes", "Thermal ALD on NiAl(100) from Ni(CH2CHCH2)2, in which the co-reactant changes", "Thermal ALD from Ni(CH2CHCH2)2 and Al(CH3)3 and then H2, in which the film or its face changes"], "conditions": "Ni(CH2CHCH2)2 at 10 Pa for 2 s, then Al(CH3)3 at 100 Pa for 10 s, then H2 at 100 Pa for 10 s, each followed by 5 s in vacuum. Single Al(CH3)3 units are in equilibrium with larger molecules, which are taken to land as such units with no barrier.", "method": {"slab": "The slab was cut from the crystal at rev-vdW-DF2's lattice (a = 2.881 Å), and is 8.6 Å thick, with its lowest 57% of atoms held and Al outermost. In rev-vdW-DF2 its surface energy is 26% above that of the lowest face that was tried, (110), at chemical potentials midway between those of the film's equilibria with its two neighbouring solids.", "dft": "Plane-wave PAW DFT in our DFT code. Each adsorbed fragment and each step was calculated alone on a slab about 11 to 14 Å wide. Learned potentials proposed poses and paths, and rev-vdW-DF2 gave the structures and the adsorbates' harmonic vibrations. r²SCAN+rVV10, optB88-vdW and RPBE are single points on those. optB88-vdW is close kin to rev-vdW-DF2, so their agreement shows little. RPBE has no dispersion, and can leave a molecule unbound on those structures, which acts as a false barrier to its landing, so its kinetics means little for bulky precursors.", "network": "The steps were listed by rule: the loss of each ligand, the scissions of small fragments, chosen transfers of H and of ligands, and the ways to volatile products. A step outside that list may be faster. A metal complex or silane that any of our cycles doses is taken only in the pose in which it lands, even where a step makes it on the face. Some have a form that is lower by 0.2 to about 2 eV, so such a step can be far too slow. A larger ligand breaks down only by the one or two routes that a rough search with the learned potential PET-MAD found easiest, and takes H in one order. That choice matters: for one Ru precursor, adding other cycles' carbon fragments cut the growth 7 to 600 times, and the precursor's own deposition thousands of times. The co-reactant by itself runs on all this cycle's steps, which depend on the precursor's ligands, so its own deposit, and whether growth counts as self-limited, can differ greatly between cycles on one face.", "rates": "Harmonic transition-state theory, on the adsorbates' own modes less a saddle's lowest, with those under 50 cm⁻¹ raised to that, and ideal gases with their full entropy. There's no tunnelling, and equivalent paths count once. Diffusion and a molecule's landing in its adsorbed state are assumed to have no barrier. An atom joins or leaves a solid, with no barrier, as a bare adatom. On a flat face a lone one usually lies well above the solid, so the last ligand may leave more easily at a real step or island. A metal atom can also do so with one of the face's O, as at a kink, and in a further run with one halogen. Either can give etching, which may or may not be real. Where DFT's layers of a compound film's own elements, or of Al or Zn, gather into islands, atoms also pass straight between those and the solids, which can speed etching as well as growth, though a step's values are a lone adatom's. Other atoms first have to leave theirs.", "simulation": "Our own mean-field rate equations, with 15 sites a nm² and nothing fitted to measurements, ran from the clean face for up to 100 cycles. Residues can go on building up for thousands, so even a growth that isn't marked as still changing may later fall, or stop. By-products never return, one with a metal, Si or B but no C or H leaves no faster than its vapour pressure in that functional allows (where it isn't also a reactant, and the calculated solids and 100 Pa of O2 can make it up; RPBE's is often many powers of ten above the others', and can give false etching), and the face keeps its structure. In a cycle, residues stay on top and block the face, and a solid that their chemical potentials favour is only noted. The precursor was also run by itself, on the steps that all its cycles on this face share, and once more with its metal's carbides, nitrides, oxides and phosphides free to grow and one atomic layer of the film within reach. Any carbon of its own can also become graphite, with no barrier, in a third such run, and in no other. In those three its own O, and its N except on a nitride, are crowded as its other fragments are. No other solid has a surface of its own, so the model can miss the growth of an oxide that ends a real window. The cycles ended sooner only where they repeated exactly, or were very slow to integrate. Any others are marked as still changing if their deposit varied by over 5% plus 0.005 atoms a nm² in the last 30, unless they swing. A swing's mean can depend on the time steps. The metal and each calculated compound of the film's two elements can grow, with no barrier to nucleation or to mixing, though a bare metal atom reaches a compound only through its pure solid, and one atomic layer of the earlier film can react in each cycle, or in the whole of a reactant's run by itself. Many windows rest on that depth. Bare foreign adatoms that are under 1e-20 a site name no solid, unless the face also holds islands of them, or bare carbon chains.", "crowding": "A fragment's binding weakens as in DFT's layers of it, or of one with the same two or more atoms other than H, and steeply beyond the densest, which a small cell can make too sharp for a large ligand. Any other, and NH3, is raised by the layer's spreading pressure times its van der Waals footprint, and if it's volatile by at most its binding. Any attraction in DFT's layers is left out, unless single atoms gather into islands. A gas with a calculated vapour pressure counts as volatile above 1e-4 Pa, a sharp switch that can itself start or stop the growth. Only this cycle's own layers lend their curves, so another cycle on this face may crowd the same fragment differently. A molecule that may lie on top of the layer takes almost no room, so one that evaporates slowly can pile up past a layer. A metal complex's saddle is raised as its reactants are, and any other by the mean of its two sides. There are no hydrogen bonds between unlike species, so NH3 and H2O are hindered too much. In 5678 of our rev-vdW-DF2 calculations of a fragment or a saddle in a layer of another, made after this rule was chosen, the mean rise was 0.52 eV, and 0.80 eV by this rule, whose mean error was 0.50 eV (77% of the rises' mean size). 40% of those layers were of O, CO, Cl or F, and 75% on pure metals. A full layer can jam, since a step's products need their whole size in it, which can give a false lack of growth. Growth can be very sensitive to those sizes: making one residue 7% smaller cut one cycle's a hundredfold, and giving fragments that differ only in H their own sizes, in place of one, moved some onsets by over 200 K, in several functionals alike. The model also assumes that H crowds only H, that bare metal atoms crowd only each other, that a co-reactant's own O, N, halogen, Si, B, Al or Zn species crowd only each other (but for O beside a halide or oxide precursor), and that all the rest crowd each other. In DFT's layers those groups do crowd each other. The assumption stands in for a real layer's defects and for reactions on top of it, so the groups' amounts can add up to more than a real face holds. One further run has a single group. Where a layer was calculated in two cells, and its lone fragment binds more strongly in the wider one than in the narrower, that gain is left out, as is any smaller repulsion."}, "checks_against_measurements": ["This model missed our pass mark against published processes (70% of each outcome right, and temperatures within 50 K, better than guessing their median and 75% in order). So did an earlier version, whose cases guided its changes. It ran at its own doses, on flat faces, and is fitted to no case, but wasn't built blind to any. Growth counted, self-limited or not, at any temperature that the paper tried, unless one foreign solid stayed favoured. The figures are rev-vdW-DF2's. Its new cases are too few for a pass. Of 6 processes that grew the metal, it grew it in 3, but all of those are just old cases with one more dose. In 6 that grew an oxide or a nitride, it grew no metal, but nothing else either. For 7 precursors, its temperatures of decomposition were a mean 219 K from the published ones (42% of the absolute temperature; +162 K with its sign), or 120 K (23%; +40 K) if their carbon can become graphite, against 85 K for guessing their median. Many of the published ones are only upper bounds, and one is disputed. On the old cases, which are no test of the changes, it grew the metal in 19 of the 24 that did (RPBE in 4, and rev-vdW-DF2 in 2 if every adsorbate crowds every other), and wrongly in 3 of the 11 that didn't. It was off by 78 K (16%; +58 K) in 18 lowest reported temperatures of growth, against 47 K for guessing, and by 267 K (50%; +255 K) in 8 of decomposition, or 126 K (24%; +37 K) with graphite, against 86 K. Temperatures outside 50 to 650 °C count as those ends, and without graphite 9 of the 15 precursors didn't decompose below 650 °C. Most of the processes that grew the metal burn the ligands of Ru, Rh or Ir, and none confirms the model's growth from a chloride, or of a silicide or an aluminide.", "The model also missed our pass mark on published processes for Co, Cu, Ni, Pt, W and four nitrides, with no silicide or aluminide among them. They were listed beforehand, but the model was then changed after runs on closely related cycles, and a few weren't calculated. In rev-vdW-DF2 it grew the metal in 13 of 15 that did (7 if every adsorbate crowds every other, and 4 in RPBE), though two of those were only a Cu precursor's own decomposition. The count stayed at 13 until more of nitrogen's steps were added, which made it 14, but that came after these results had been seen, so the gain is no test. It grew the metal in just 2 of 12 more that had been set aside as poorer tests. It grew a conducting nitride in 2 of 10 that did, and only from 450 °C. Of 28 that gave an oxide, another nitride or nothing, it wrongly grew the conductor in 11 (4 with that crowding), and nothing in 14. With O₂ or O₃ as the only co-reactant, all 12 processes of Co, Cu, Ni and W really gave oxides, but it gave the metal in 7. It was off by a mean 122 K (23% of the absolute temperature; +89 K with its sign) in 11 lowest reported temperatures of growth, most of all on the nitrides, against 79 K for guessing their median. In 11 temperatures of decomposition, many only bounds and none on Cu or Ni, it was off by 264 K (51%; +264 K), or 135 K (26%; +84 K) with graphite, against 66 K. Those figures count as 650 °C the 2 that didn't grow below that, and the 7 that didn't decompose (1 with graphite).", "Against the tabulated enthalpies of 26 whole reactions of 12 precursors (halides, carbonyls and RuO₄), for each molecule of precursor, the mean absolute error was 1.57 eV (47% of the mean size) in rev-vdW-DF2, 1.59 (47%) in r²SCAN+rVV10, 1.94 (57%) in optB88-vdW and 1.76 (52%) in RPBE. Every one was too far uphill in every method, so the methods' spread doesn't show this error. VASP repeated three of them in all but RPBE, and was a further 0.05 to 0.36 eV uphill (2% to 13% of the error). In rev-vdW-DF2, 93 differences between them of over 0.3 eV (5.1 on average) were 15% off, and 95% had the right sign. So rev-vdW-DF2 missed our pass mark (0.5 eV and 15%). For 3 that burn two precursors' ligands, the mean absolute error was 5.53 eV (8.9% of the mean size) in rev-vdW-DF2, 4.46 (7.1%) in r²SCAN+rVV10, 5.67 (9.1%) in optB88-vdW and 4.88 (7.8%) in RPBE. So rev-vdW-DF2 missed our pass mark (the same).", "Against 15 barriers of small molecules on Ru, Rh, Ir and NiAl, derived from measurements (three are those of functionals that match molecular beams, one of them RPBE), the mean absolute error was 0.41 eV (46% of the mean size) in rev-vdW-DF2, 0.50 (55%) in r²SCAN+rVV10, 0.35 (39%) in optB88-vdW and 0.16 (18%) in RPBE. On average rev-vdW-DF2 put the 7 from the gas 0.56 eV (77%) too low, the 5 splittings on the surface 0.29 eV (31%) too low and the 3 recombinations 0.28 eV (22%) too high. In rev-vdW-DF2, 29 differences between them of over 0.2 eV (0.87 on average) were 58% off, and 86% had the right sign. So rev-vdW-DF2 missed our pass mark (0.2 eV and 25%, with differences under 50% off and 85% right in sign). RPBE met it. Trends between faces are barely tested. No measured case had a halogen, a precursor or a large ligand, or was on Mo or a silicide.", "Against 9 binding energies of H, O and small molecules on Ru, Rh and Ir, derived from measurements, the mean absolute error was 0.33 eV (29% of the mean size) in rev-vdW-DF2, 0.49 (43%) in r²SCAN+rVV10, 0.33 (29%) in optB88-vdW and 0.29 (25%) in RPBE. In rev-vdW-DF2, all of them were too strong. RPBE's error is mostly that of NH₃ and two alkanes, which it binds too weakly or not at all. In rev-vdW-DF2, 7 differences between them of over 0.2 eV (0.61 on average) were 25% off, and 100% had the right sign. So rev-vdW-DF2 missed our pass mark (0.2 eV and 25%, with differences under 50% off and 85% right in sign). Trends between faces are barely tested. No measured case had a halogen, a precursor or a large ligand, or was on Mo or a compound."], "this_network": {"fragments": 43, "steps": {"with a saddle": 58, "with no saddle on their lowest proposed path": 3, "with an estimated top": 3}, "layers": 10}, "how_steps_are_given": "Each functional's list is the reaction energy and the barrier (electronic, in eV), and log10 of the rate constant per second at 200, 300 and 400 °C. All are for the bare face, and count from reactants that lie apart, so crowding changes them. A rate is the constant times each reactant's coverage, and a landing's is for one site at its dose's pressure. The bonds and the prefactor are rev-vdW-DF2's, and the prefactor goes with the electronic barrier at 300 °C. The lists of fastest steps rank only scissions, chosen transfers and desorption, and not additions or most other reverse steps, which may be faster.", "cycle": {"simulation": "rev-vdW-DF2's at 400 °C", "outcome": "the cycles deposit an excess of the co-reactant's metal, with solid C favoured; the co-reactant by itself, from the clean face, goes on depositing its own metal", "route": "A closed route for one unit of film, which doesn't run at any useful rate. It's pieced together from the commonest steps in any of that simulation's cycles, with a preference for taking up a co-reactant and for ordinary by-products.", "net": {"reaction": "Ni(CH2CHCH2)2(g) + 3 Al(CH3)3(g) + 5/2 H2(g) → NiAl(s) + 2 Al(CH2CHCH2)(CH3)2(g) + 5 CH4(g)", "electronic energy, and free energy at 200, 300 and 400 °C with each gas at 1 bar, in eV": {"rev-vdW-DF2": [-5.45, -4.82, -4.79, -4.74], "r²SCAN+rVV10": [-5.86, -5.24, -5.21, -5.16], "optB88-vdW": [-5.26, -4.63, -4.6, -4.55], "RPBE": [-5.28, -4.65, -4.62, -4.57]}, "agreement": "The functionals agree on the sign at 300 °C, where they differ by up to 0.61 eV, or 13% of its mean size.", "by_other_methods": {"about": "Enthalpy at 298 K, partly from measurement. The gases and the solid's free atoms are in each method, in Gaussians, with rev-vdW-DF2's vibrations. The atoms condense by their elements' measured enthalpies of sublimation (CRC Handbook, 2000), and a compound forms from its elements in rev-vdW-DF2. It has no spin–orbit coupling, whose lowering of a heavy atom would put deposition further downhill. No rate or simulation uses it. Against the tabulated enthalpies of 12 reductions of gaseous halides and oxides by H₂, the mean absolute error was 0.46 eV (20% of the mean size) in ωB97M-V, 0.55 (23%) in ωB97M(2) and 0.35 (15%) in CCSD(T). So ωB97M-V missed our pass mark (0.5 eV and 15%). On the 26 reactions by which the slabs' methods were checked, the mean absolute error was 0.72 eV (21% of the mean size) in ωB97M-V, 0.85 (25%) in ωB97M(2) and 0.32 (9.4%) in CCSD(T). On the 3 that burn ligands, the mean absolute error was 1.68 eV (2.7% of the mean size) in ωB97M-V, 1.68 (2.7%) in ωB97M(2) and 0.32 (2.1%) in CCSD(T) (on the 1 that gave a value). No scored case had Rh or Ir. The double hybrid ωB97M(2) can break down on Ni and Co complexes: it gives 4.0 eV for Ni(CO)4 → Ni + 4 CO, over twice CCSD(T)'s 1.9. No scored case had Co.", "enthalpy_at_25_°C_eV": {"CCSD(T)": -4.71, "ωB97M-V": -5.57, "ωB97M(2)": -3.82}}}, "doses": [{"dose": "Ni(CH2CHCH2)2", "sum": "Ni(CH2CHCH2)2(g) + 2 Al* → NiAl(s) + Al(CH2CHCH2)* + CHCHCH* + H2(g)", "steps": [{"step": "Ni(CH2CHCH2)2(g) → Ni(CH2CHCH2)2*", "rev-vdW-DF2": [-3.7, 0.0, 3.8, 3.8, 3.8], "r²SCAN+rVV10": [-3.99, 0.0, 3.8, 3.8, 3.8], "optB88-vdW": [-3.73, 0.0, 3.8, 3.8, 3.8], "RPBE": [-2.12, 0.0, 3.8, 3.8, 3.8]}, {"step": "Ni(CH2CHCH2)2* → Ni(CH2CHCH2)* + CH2CHCH2*", "rev-vdW-DF2": [-1.14, 0.0, 13.0, 13.1, 13.1], "r²SCAN+rVV10": [-1.11, 0.0, 13.0, 13.1, 13.1], "optB88-vdW": [-1.18, 0.0, 13.0, 13.1, 13.1], "RPBE": [-1.3, 0.0, 13.0, 13.1, 13.1], "bonds_at_the_saddle": "Ni–C 2.76 Å", "log10_prefactor": 13.1}, {"step": "Ni(CH2CHCH2)* → Ni(CH2CHCH)* + H*", "rev-vdW-DF2": [-0.04, 0.85, 5.7, 7.0, 7.9], "r²SCAN+rVV10": [-0.02, 0.91, 5.0, 6.4, 7.4], "optB88-vdW": [-0.12, 0.84, 5.7, 7.0, 7.9], "RPBE": [-0.03, 0.93, 4.8, 6.2, 7.3], "bonds_at_the_saddle": "C–H 1.66 Å", "log10_prefactor": 14.4}, {"step": "Ni(CH2CHCH)* → Ni* + CH2CHCH*", "rev-vdW-DF2": [-0.01, 0.45, 8.5, 9.3, 9.9], "r²SCAN+rVV10": [0.32, 0.66, 6.3, 7.5, 8.3], "optB88-vdW": [-0.15, 0.37, 9.4, 10.0, 10.5], "RPBE": [-0.01, 0.5, 8.0, 8.9, 9.5], "bonds_at_the_saddle": "Ni–C 2.71 Å", "log10_prefactor": 13.3}, {"step": "Al* + CH2CHCH2* → Al(CH2CHCH2)*", "rev-vdW-DF2": [0.86, 1.17, 1.1, 3.4, 4.9], "r²SCAN+rVV10": [0.84, 1.23, 0.4, 2.8, 4.4], "optB88-vdW": [0.92, 1.17, 1.0, 3.3, 4.9], "RPBE": [0.96, 0.96, 3.0, 4.8, 6.1], "bonds_at_the_saddle": "Al–C 2.74 Å", "log10_prefactor": 13.6}, {"step": "CH2CHCH* → CHCHCH* + H*", "rev-vdW-DF2": [-0.62, 0.88, 5.4, 6.9, 7.9], "r²SCAN+rVV10": [-0.79, 0.89, 5.3, 6.8, 7.8], "optB88-vdW": [-0.67, 0.88, 5.5, 6.9, 7.9], "RPBE": [-0.6, 0.88, 5.4, 6.9, 7.9], "bonds_at_the_saddle": "C–H 1.64 Å", "log10_prefactor": 14.6}, {"step": "2 H* → H2*", "rev-vdW-DF2": [1.0, 1.2, 0.7, 2.9, 4.5], "r²SCAN+rVV10": [1.13, 1.35, -0.9, 1.6, 3.4], "optB88-vdW": [1.28, -0.2, 2.2, 3.9], "RPBE": [0.84, 1.16, 1.1, 3.3, 4.8], "bonds_at_the_saddle": "H–H 0.83 Å", "log10_prefactor": 13.5}, {"step": "H2* → H2(g)", "rev-vdW-DF2": [0.04, 0.04, 11.3, 11.2, 11.1], "r²SCAN+rVV10": [0.03, 0.03, 11.4, 11.3, 11.2], "optB88-vdW": [0.05, 0.05, 11.2, 11.1, 11.0], "RPBE": [0.0, 0.0, 11.7, 11.5, 11.4], "log10_prefactor": 11.5}, {"step": "Ni* → Ni(s)", "reaction_energy_eV": {"rev-vdW-DF2": 0.21, "r²SCAN+rVV10": -0.05, "optB88-vdW": 0.28, "RPBE": 0.38}}, {"step": "Ni(s) + Al* → NiAl(s)", "reaction_energy_eV": {"rev-vdW-DF2": -0.79, "r²SCAN+rVV10": -0.84, "optB88-vdW": -0.71, "RPBE": -0.78}}]}, {"dose": "Al(CH3)3", "sum": "3 Al(CH3)3(g) + 2 Al(CH2CHCH2)* + 2 Al* → 2 Al(CH2CHCH2)(CH3)2(g) + 5 Al(CH3)*", "steps": [{"step": "Al(CH3)3(g) → Al(CH3)3*", "times": "3", "rev-vdW-DF2": [-1.49, 0.0, 5.0, 4.9, 4.9], "r²SCAN+rVV10": [-1.74, 0.0, 5.0, 4.9, 4.9], "optB88-vdW": [-1.47, 0.0, 5.0, 4.9, 4.9], "RPBE": [-0.5, 0.0, 3.9, 3.2, 2.8]}, {"step": "Al(CH3)3* → Al(CH3)2* + CH3*, with no saddle by assumption", "times": "3", "note": "Many starts of Al(CH3)3* fell apart as they relaxed on the learned potential PET-MAD, so the simulation lets it split and rejoin with no saddle, beside any path that has one. DFT didn't test that.", "reaction_energy_eV": {"rev-vdW-DF2": -0.74, "r²SCAN+rVV10": -0.69, "optB88-vdW": -0.77, "RPBE": -0.96}}, {"step": "Al(CH3)2* → Al(CH3)* + CH3*", "times": "3", "rev-vdW-DF2": [-0.82, 0.06, 11.9, 12.0, 12.1], "r²SCAN+rVV10": [-0.79, 0.16, 10.8, 11.1, 11.3], "optB88-vdW": [-0.89, 0.01, 12.4, 12.4, 12.4], "RPBE": [-0.97, 0.07, 11.7, 11.9, 12.0], "bonds_at_the_saddle": "Al–C 2.98 Å", "log10_prefactor": 12.5}, {"step": "Al(CH2CHCH2)* + CH3* → Al(CH2CHCH2)(CH3)*", "times": "2", "rev-vdW-DF2": [0.45, 0.84, 3.5, 5.1, 6.1], "r²SCAN+rVV10": [0.62, 0.85, 3.4, 5.0, 6.1], "optB88-vdW": [0.38, 0.87, 3.2, 4.8, 6.0], "RPBE": [0.25, 0.76, 4.4, 5.8, 6.8], "bonds_at_the_saddle": "Al–C 3.49 Å", "log10_prefactor": 12.4}, {"step": "Al(CH2CHCH2)(CH3)* + CH3* → Al(CH2CHCH2)(CH3)2*", "times": "2", "rev-vdW-DF2": [0.32, 0.63, 4.6, 5.8, 6.6], "r²SCAN+rVV10": [0.22, 0.48, 6.2, 7.1, 7.8], "optB88-vdW": [0.36, 0.72, 3.6, 5.0, 5.9], "RPBE": [0.51, 0.92, 1.5, 3.3, 4.5], "bonds_at_the_saddle": "Al–C 2.69 Å", "log10_prefactor": 11.3}, {"step": "Al(CH2CHCH2)(CH3)2* → Al(CH2CHCH2)(CH3)2(g)", "times": "2", "rev-vdW-DF2": [2.67, 2.67, -8.9, -3.9, -0.5], "r²SCAN+rVV10": [2.8, 2.8, -10.3, -5.1, -1.5], "optB88-vdW": [2.75, 2.75, -9.7, -4.6, -1.1], "RPBE": [1.39, 1.39, 4.8, 7.3, 9.1], "log10_prefactor": 19.5}, {"step": "Al* + CH3* → Al(CH3)*", "times": "2", "note": "Its top isn't a converged saddle, but is held where a learned potential's was.", "rev-vdW-DF2": [0.22, 1.01, 1.5, 3.3, 4.6], "r²SCAN+rVV10": [0.27, 1.09, 0.6, 2.6, 4.0], "optB88-vdW": [0.23, 1.04, 1.2, 3.0, 4.4], "RPBE": [-0.01, 1.1, 0.5, 2.5, 3.9], "log10_prefactor": 12.2}]}, {"dose": "H2", "sum": "5 Al(CH3)* + CHCHCH* + 7/2 H2(g) → Al(CH2CHCH2)* + 4 Al* + 5 CH4(g)", "steps": [{"step": "H2(g) → H2*", "times": "7/2", "rev-vdW-DF2": [-0.04, 0.0, 5.8, 5.7, 5.7], "r²SCAN+rVV10": [-0.03, 0.0, 5.8, 5.7, 5.7], "optB88-vdW": [-0.05, 0.0, 5.8, 5.7, 5.7], "RPBE": [0.0, 0.0, 5.8, 5.7, 5.7]}, {"step": "H2* → 2 H*", "times": "7/2", "rev-vdW-DF2": [-1.0, 0.2, 8.2, 8.5, 8.6], "r²SCAN+rVV10": [-1.13, 0.22, 7.9, 8.3, 8.5], "optB88-vdW": [0.22, 8.0, 8.3, 8.5], "RPBE": [-0.84, 0.32, 6.9, 7.4, 7.7], "bonds_at_the_saddle": "H–H 0.83 Å", "log10_prefactor": 10.2}, {"step": "CHCHCH* + H* → CH2CHCH*", "rev-vdW-DF2": [0.62, 1.5, -2.7, 0.0, 2.0], "r²SCAN+rVV10": [0.79, 1.68, -4.6, -1.6, 0.6], "optB88-vdW": [0.67, 1.55, -3.2, -0.4, 1.6], "RPBE": [0.6, 1.48, -2.5, 0.2, 2.1], "bonds_at_the_saddle": "C–H 1.64 Å", "log10_prefactor": 13.2}, {"step": "CH2CHCH* + H* → CH2CHCH2*", "rev-vdW-DF2": [0.01, 1.28, 0.3, 2.6, 4.3], "r²SCAN+rVV10": [-0.04, 1.3, 0.1, 2.5, 4.2], "optB88-vdW": [0.06, 1.36, -0.5, 2.0, 3.7], "RPBE": [-0.08, 1.21, 1.1, 3.3, 4.8], "bonds_at_the_saddle": "C–H 1.57 Å", "log10_prefactor": 13.9}, {"step": "Al(CH3)* + H* → Al* + CH4*", "times": "5", "rev-vdW-DF2": [0.44, 1.9, -7.3, -3.8, -1.3], "r²SCAN+rVV10": [0.47, 1.92, -7.5, -4.0, -1.5], "optB88-vdW": [0.5, 2.03, -8.6, -4.9, -2.3], "RPBE": [0.41, 1.97, -8.0, -4.4, -1.8], "bonds_at_the_saddle": "Al–C 2.18 Å, C–H 1.52 Å", "log10_prefactor": 12.9}, {"step": "Al* + CH2CHCH2* → Al(CH2CHCH2)*", "values": "as above"}, {"step": "CH4* → CH4(g)", "times": "5", "rev-vdW-DF2": [0.1, 0.1, 11.6, 11.6, 11.5], "r²SCAN+rVV10": [0.11, 0.11, 11.5, 11.5, 11.5], "optB88-vdW": [0.13, 0.13, 11.2, 11.3, 11.3], "RPBE": [-0.04, 0.0, 13.0, 12.8, 12.6], "log10_prefactor": 12.5}]}]}, "competing_reactions": {"fastest_steps_of_each_reactant_and_ligand": {"Ni(CH2CHCH2)2*": [{"step": "Ni(CH2CHCH2)2* → Ni(CH2CHCH2)* + CH2CHCH2*", "values": "as above"}, {"step": "Ni(CH2CHCH2)2* → Ni(CH2CHCH2)(CH2CHCH)* + H*", "rev-vdW-DF2": [-0.74, 0.75, 6.8, 7.9, 8.8], "r²SCAN+rVV10": [-0.78, 0.74, 6.8, 8.0, 8.8], "optB88-vdW": [-0.82, 0.78, 6.5, 7.7, 8.6], "RPBE": [-0.73, 0.81, 6.2, 7.5, 8.4], "bonds_at_the_saddle": "C–H 1.62 Å", "log10_prefactor": 14.5}, {"step": "Ni(CH2CHCH2)2* + H* → Ni(CH2CHCH2)* + CH3CHCH2*", "note": "Its top isn't a converged saddle, but is held where a learned potential's was.", "rev-vdW-DF2": [-0.81, 2.7, 4.7, 6.2], "r²SCAN+rVV10": [-0.76, 1.16, 1.7, 3.9, 5.5], "optB88-vdW": [-0.8, 1.04, 3.0, 5.0, 6.4], "RPBE": [-1.13, 0.86, 4.8, 6.5, 7.7], "log10_prefactor": 14.1}, {"step": "Ni(CH2CHCH2)2* → Ni(CH2CHCH2)2(g)", "rev-vdW-DF2": [3.7, 3.7, -20.7, -13.8, -9.0], "r²SCAN+rVV10": [3.99, 3.99, -23.8, -16.4, -11.2], "optB88-vdW": [3.73, 3.73, -21.1, -14.1, -9.3], "RPBE": [2.12, 2.12, -3.9, 0.1, 2.8], "log10_prefactor": 18.7}], "Al(CH3)3*": [{"step": "Al(CH3)3* → Al(CH3)2* + CH3*", "rev-vdW-DF2": [-0.74, 0.01, 12.4, 12.4, 12.4], "r²SCAN+rVV10": [-0.69, 0.13, 11.2, 11.4, 11.6], "optB88-vdW": [-0.77, 0.0, 12.7, 12.6, 12.6], "RPBE": [-0.96, 0.0, 13.0, 12.9, 12.9], "bonds_at_the_saddle": "Al–C 3.02 Å", "log10_prefactor": 12.5}, {"step": "Al(CH3)3* → Al(CH3)3(g)", "rev-vdW-DF2": [1.49, 1.49, 3.5, 6.1, 7.9], "r²SCAN+rVV10": [1.74, 1.74, 0.9, 3.9, 6.0], "optB88-vdW": [1.47, 1.47, 3.7, 6.2, 8.0], "RPBE": [0.5, 0.5, 13.0, 13.1, 13.1], "log10_prefactor": 19.2}], "H2*": [{"step": "H2* → H2(g)", "values": "as above"}, {"step": "H2* → 2 H*", "values": "as above"}], "CH2CHCH2*": [{"step": "CH2CHCH2* → CH2CHCH* + H*", "rev-vdW-DF2": [-0.01, 1.28, 1.6, 3.7, 5.2], "r²SCAN+rVV10": [0.04, 1.34, 1.0, 3.2, 4.8], "optB88-vdW": [-0.06, 1.29, 1.4, 3.6, 5.1], "RPBE": [0.08, 1.29, 1.5, 3.6, 5.1], "bonds_at_the_saddle": "C–H 1.57 Å", "log10_prefactor": 15.0}], "CH3*": [{"step": "CH3* → CH2* + H*", "rev-vdW-DF2": [-0.2, 1.3, -0.3, 1.8, 3.4], "r²SCAN+rVV10": [-0.18, 1.35, -0.9, 1.4, 2.9], "optB88-vdW": [-0.26, 1.34, -0.7, 1.5, 3.0], "RPBE": [-0.08, 1.41, -1.5, 0.8, 2.5], "bonds_at_the_saddle": "C–H 1.59 Å", "log10_prefactor": 13.2}, {"step": "CH3* → CH3(g)", "rev-vdW-DF2": [2.71, 2.71, -12.1, -7.3, -4.0], "r²SCAN+rVV10": [2.61, 2.61, -11.1, -6.5, -3.3], "optB88-vdW": [2.72, 2.72, -12.2, -7.4, -4.1], "RPBE": [2.31, 2.31, -7.9, -3.9, -1.0], "log10_prefactor": 16.5}]}, "the_precursor_alone": {"about": "One dose and purge of the precursor on the clean face at 400 °C, in rev-vdW-DF2's simulation.", "gases_given_off_less_taken_up_per_nm2": {"H2(g)": 5.0, "Ni(CH2CHCH2)2(g)": -3.4, "CH3CHCH2(g)": 0.044}, "left_on_each_nm2": {"Ni*": 5.2, "CHCHCH*": 5.0, "Al(CH2CHCH2)*": 1.9}, "one_of_its_routes": "Ni(CH2CHCH2)2(g) → Ni* + 2 CHCHCH* + 2 H2(g)", "steps": [{"step": "Ni(CH2CHCH2)2(g) → Ni(CH2CHCH2)2*", "values": "as above"}, {"step": "Ni(CH2CHCH2)2* → Ni(CH2CHCH2)* + CH2CHCH2*", "values": "as above"}, {"step": "Ni(CH2CHCH2)* → Ni(CH2CHCH)* + H*", "values": "as above"}, {"step": "Ni(CH2CHCH)* → Ni* + CH2CHCH*", "values": "as above"}, {"step": "CH2CHCH2* → CH2CHCH* + H*", "values": "as above"}, {"step": "CH2CHCH* → CHCHCH* + H*", "times": "2", "values": "as above"}, {"step": "2 H* → H2*", "times": "2", "values": "as above"}, {"step": "H2* → H2(g)", "times": "2", "values": "as above"}]}, "by_thermodynamics": {"about": "Each reactant's most favourable overall reaction by itself or with the film, whatever its rate, among the calculated solids and this network's gases, by rev-vdW-DF2's free energy at 300 °C.", "Ni(CH2CHCH2)2": {"reaction": "3/2 NiAl(s) + Ni(CH2CHCH2)2(g) → 1/2 Ni5Al3(s) + 7/2 C(s) + 5/2 CH4(g)", "electronic energy, and free energy at 200, 300 and 400 °C with each gas at 1 bar, in eV": {"rev-vdW-DF2": [-4.17, -4.91, -5.05, -5.19], "r²SCAN+rVV10": [-4.21, -4.95, -5.09, -5.23], "optB88-vdW": [-4.21, -4.95, -5.1, -5.23], "RPBE": [-3.55, -4.29, -4.43, -4.57]}, "agreement": "The functionals agree on the sign at 300 °C, where they differ by up to 0.67 eV, or 14% of its mean size."}, "Al(CH3)3": {"reaction": "2 NiAl(s) + Al(CH3)3(g) → Ni2Al3(s) + 3/4 C(s) + 9/4 CH4(g)", "electronic energy, and free energy at 200, 300 and 400 °C with each gas at 1 bar, in eV": {"rev-vdW-DF2": [-1.76, -2.04, -2.1, -2.16], "r²SCAN+rVV10": [-1.78, -2.06, -2.12, -2.18], "optB88-vdW": [-1.71, -1.98, -2.04, -2.1], "RPBE": [-1.58, -1.86, -1.92, -1.98]}, "agreement": "The functionals agree on the sign at 300 °C, where they differ by up to 0.20 eV, or 10% of its mean size."}, "H2": "none"}, "decomposition_in_the_gas": {"method": "Single points in Gaussian bases in our DFT code, on PBE0-D3(BJ) structures, for the single steps that a search with the learned potential OrbMol-v2 found likeliest. Saddles have transition-state theory's rates, and bonds that break without one a ceiling, from rejoining at every collision. The rates are for 10 Pa of the vapour in 100 Pa of N2, and are forward ones alone, so less is lost where the products rejoin. Surfaces, chains and routes of several steps aren't counted, and can be far faster. Against 5 measured rates of silanes' and aluminium alkyls' eliminations at high pressure, the rates were off by a mean factor of 18.1 in ωB97M-V, 19.8 in PBE0-D3(BJ) and 86.0 in r²SCAN-D4. As free-energy barriers, in ωB97M-V, 8 differences between them of over 0.2 eV (0.68 on average) were 29% off, and 100% had the right sign. So ωB97M-V missed our pass mark (tenfold, with differences under 50% off and 85% right in sign). No transition metal's rate was checked, nor the slowing at low pressure. These rates aren't in the simulation.", "Ni(CH2CHCH2)2": {"fastest_at_400_°C": "Ni(CH2CHCH2)2 → Ni + CH2CHCH2CH2CHCH2", "doubts": ["Some of these results are doubtful; see the notes after them."], "log10 of a ceiling on the calculated channels' forward rate per second at 200, 300 and 400 °C": {"ωB97M-V": [-9.1, -4.5, -1.2], "PBE0-D3(BJ)": [-11.0, -6.0, -2.5], "r²SCAN-D4": [-18.6, -11.8, -7.0], "ωB97M(2)": [-25.7, -17.7, -12.1], "CCSD(T)": [-18.4, -12.1, -7.7]}, "notes_on_the_results": {"doubts": ["The fastest channel, Ni(CH2CHCH2)2 → Ni + CH2CHCH2CH2CHCH2, needs a change of spin, so its real rate may be lower by many powers of ten.", "ωB97M-V's energy of Ni(CH2CHCH2)2 → Ni + CH2CHCH2CH2CHCH2 is 84 kJ/mol below CCSD(T)'s 334 (both electronic), so the main value is unsure.", "The energy of Ni(CH2CHCH2)2 → Ni + CH2CHCH2CH2CHCH2 by ωB97M(2) lies 66 kJ/mol outside the other functionals' 250 to 357 (all electronic). Either side may be wrong."]}}, "Al(CH3)3": {"fastest_at_400_°C": "Al(CH3)3 → Al(CH3)2 + CH3", "log10 of a ceiling on the calculated channels' forward rate per second at 200, 300 and 400 °C": {"ωB97M-V": [-21.6, -14.8, -9.9], "PBE0-D3(BJ)": [-18.9, -12.6, -8.1], "r²SCAN-D4": [-17.6, -11.4, -7.1], "ωB97M(2)": [-21.1, -14.3, -9.6], "CCSD(T)": [-20.3, -13.7, -9.0]}}, "H2": {"fastest_at_400_°C": "H2 → 2 H", "log10 of a ceiling on the calculated channels' forward rate per second at 200, 300 and 400 °C": {"ωB97M-V": [-39.8, -31.6, -25.8], "PBE0-D3(BJ)": [-38.0, -30.1, -24.5], "r²SCAN-D4": [-39.4, -31.3, -25.6], "ωB97M(2)": [-39.8, -31.6, -25.8], "CCSD(T)": [-40.2, -31.9, -26.1]}}}}, "simulated_growth": {"about": "Simulated every 25 °C. Growth is the metal's atoms a nm² in the last cycle, and counts from 0.15. It's unlimited, as in chemical vapour deposition, if it's over 30 or if a dose of the precursor by itself still deposits over a quarter as much after 200 to 1,900 s of it, on the shared steps, which lack any traps or routes that this cycle's add. That deposit may then still be changing, by tenfold or more. What one reactant deposits otherwise is named at about that share, and etching is a net loss of the metal. Such rates assume an endless supply of gas. Self-limited growth needn't be saturated, since the cycle may clear the residues that stop a reactant by itself. A window is where growth is self-limited, the metal's share of the deposit is within 9 at.% of the film's, the precursor doesn't go on depositing with its residues, and no foreign solid is named. One is named only if it's favoured at the end of every dose (in unlimited growth, of the precursor's), among the elements and the incomplete set of compounds, nearly all binary, that were calculated. The face also has to hold over one atom a nm² of each of its foreign elements, even if only in whole ligands, so a solid may be favoured within a window too. Of several, the one that gains most for each of its atoms is named, though another may be more stable. All four functionals put every checked deposition from a halide, a carbonyl or RuO4 too far uphill, by about half of its enthalpy's mean size, so a lack of growth, or etching, may be false even where they agree.", "doubt": "Any metal from the precursor by itself grows at this compound face's rates, though it would soon cover the face, so such growth may be false. The precursor's carbon has no sink in the model's main runs, so any that stays shuts the face, and limits the growth by assumption. A lack of deposition by the precursor alone, or a window's upper end, is therefore no sign that it's stable. In the other limit, if its carbon can also become graphite with no barrier, which may be too easy, the precursor alone first goes on depositing at 575 °C in rev-vdW-DF2. Only bare C atoms and chains become graphite, so any other fragments can jam the face, and delay that by over 100 K.", "rev-vdW-DF2": {"outcomes": {"50 °C": "no growth of NiAl", "75 to 325 °C": "no growth of NiAl, with solid C favoured", "350 °C": "no growth of NiAl, with solid C favoured; the co-reactant by itself, from the clean face, goes on depositing its own metal", "375 to 450 °C": "the cycles deposit an excess of the co-reactant's metal, with solid C favoured; the co-reactant by itself, from the clean face, goes on depositing its own metal", "475 to 600 °C": "the cycles deposit an excess of the co-reactant's metal, off the film's composition, with solid C favoured; the co-reactant by itself, from the clean face, goes on depositing its own metal", "625 to 650 °C": "unlimited growth, off the film's composition, with solid C favoured; the co-reactant by itself, from the clean face, goes on depositing its own metal"}, "°C": [100, 150, 200, 250, 300, 350, 400], "Ni in a cycle": [0, 0, 0.013, 0, 0, 0, 0.028], "Al in a cycle": [0, 0, 0.013, 0.021, 0.031, 0.31, 3.3], "Ni from the precursor alone, with no sink for its carbon": [0, 0, 0, 0, 0, 0, 0], "Ni from the precursor alone, if its residues can form solids, and its carbon graphite, with no barrier": [0, 0, 0, 0, 0, 0, 0], "atoms from Al(CH3)3 alone, in one dose after a long exposure of the clean face": [0, 0, 0, 0.019, 0.013, 0.36, 3.6], "still_changing_in_the_last_cycle": "200 to 225, 275 and 325 °C", "earlier_cycles_that_did_grow_where_the_last_doesn't,_if_ten_or_more": {"250 °C": 11}, "C left in broken ligands by its first dose": [14, 14, 14, 14, 15, 15, 15], "at_350_°C_where_the_cycles_give_no_growth": {"left_on_each_nm2": {"Al*": 11, "CHCHCH*": 5.0, "Al(CH3)*": 4.3}, "most_limiting_step": "CH2CHCH* + H* → CH2CHCH2*, in the dose and purge of H2. Its barrier on the bare face is 1.28 eV. Made ten times faster both ways, it raises the growth a few cycles later from 0.0049 to 0.07, the most of 21 tried that pile up no residue. Over the last 20 of 200 more cycles the mean growth is 0.07 with that haste, and 0.0049 without."}}, "r²SCAN+rVV10": {"outcomes": {"50 to 75 °C": "no growth of NiAl", "100 to 250 °C": "no growth of NiAl, with solid C favoured", "275 to 300 °C": "no growth of NiAl, with solid C favoured; the co-reactant by itself, from the clean face, goes on depositing its own metal", "325 to 500 °C": "the cycles deposit an excess of the co-reactant's metal, with solid C favoured; the co-reactant by itself, from the clean face, goes on depositing its own metal", "525 to 600 °C": "the cycles deposit an excess of the co-reactant's metal, off the film's composition, with solid C favoured; the co-reactant by itself, from the clean face, goes on depositing its own metal", "625 to 650 °C": "the cycles deposit an excess of the co-reactant's metal, off the film's composition, with solid Al4C3 favoured; the co-reactant by itself, from the clean face, goes on depositing its own metal"}, "°C": [100, 150, 200, 250, 300, 350, 400], "Ni in a cycle": [0.0072, 0, 0, 0, 0, 0, 0.005], "Al in a cycle": [0.008, 0, 0.013, 0.027, 0.76, 8.7, 69], "Ni from the precursor alone, with no sink for its carbon": [0, 0, 0, 0, 0, 0, 0], "Ni from the precursor alone, if its residues can form solids, and its carbon graphite, with no barrier": [0, 0, 0, 0, 0, 0, 0], "atoms from Al(CH3)3 alone, in one dose after a long exposure of the clean face": [0, 0, 0.013, 0.024, 0.73, 6.6, 55], "still_changing_in_the_last_cycle": "125 and 200 °C", "earlier_cycles_that_did_grow_where_the_last_doesn't,_if_ten_or_more": {"50 °C": 15, "150 °C": 14}, "C left in broken ligands by its first dose": [11, 14, 14, 15, 15, 15, 16], "at_300_°C_where_the_cycles_give_no_growth": {"left_on_each_nm2": {"Al*": 9.1, "Al(CH3)*": 5.7, "CHCHCH*": 5.2}, "most_limiting_step": "CH2CHCH* + H* → CH2CHCH2*, in the dose and purge of H2. Its barrier on the bare face is 1.30 eV. Made ten times faster both ways, it raises the growth a few cycles later from 0.00027 to 0.00042, the most of 1 tried that pile up no residue. Over the last 20 of 200 more cycles the mean growth is 0.0014 with that haste, and 0.00016 without."}}, "optB88-vdW": {"outcomes": {"50 to 75 °C": "no growth of NiAl", "100 to 325 °C": "no growth of NiAl, with solid C favoured", "350 to 375 °C": "no growth of NiAl, with solid C favoured; the co-reactant by itself, from the clean face, goes on depositing its own metal", "400 to 450 °C": "the cycles deposit an excess of the co-reactant's metal, with solid C favoured; the co-reactant by itself, from the clean face, goes on depositing its own metal", "475 to 575 °C": "the cycles deposit an excess of the co-reactant's metal, off the film's composition, with solid C favoured; the co-reactant by itself, from the clean face, goes on depositing its own metal", "600 °C": "the cycles deposit an excess of the co-reactant's metal, off the film's composition, with solid Al4C3 favoured; the co-reactant by itself, from the clean face, goes on depositing its own metal", "625 °C": "the cycles deposit an excess of the co-reactant's metal, off the film's composition, with solid Al4C3 favoured; the co-reactant by itself, from the clean face, goes on depositing its own metal; the precursor by itself deposits more if its residues can form Ni3C (which is unstable to its elements at 300 °C, and so stands for an impure film)", "650 °C": "unlimited growth, off the film's composition, with solid C favoured; the co-reactant by itself, from the clean face, goes on depositing its own metal; the precursor by itself deposits more if its residues can form Ni3C (which is unstable to its elements at 300 °C, and so stands for an impure film)"}, "°C": [100, 150, 200, 250, 300, 350, 400], "Ni in a cycle": [0, 0, 0.014, 0, 0, 0, 0.018], "Al in a cycle": [0, 0, 0.015, 0.023, 0, 0.0078, 2.4], "Ni from the precursor alone, with no sink for its carbon": [0, 0, 0, 0, 0, 0, 0], "Ni from the precursor alone, if its residues can form solids, and its carbon graphite, with no barrier": [0, 0, 0, 0, 0, 0, 0], "atoms from Al(CH3)3 alone, in one dose after a long exposure of the clean face": [0, 0, 0, 0.0084, 0.018, 0.29, 2.7], "still_changing_in_the_last_cycle": "225 to 250 and 325 °C", "earlier_cycles_that_did_grow_where_the_last_doesn't,_if_ten_or_more": {"250 °C": 14}, "C left in broken ligands by its first dose": [13, 14, 14, 15, 15, 15, 16], "at_375_°C_where_the_cycles_give_no_growth": {"left_on_each_nm2": {"Al*": 9.8, "CHCHCH*": 5.1, "Al(CH3)*": 2.7, "AlH*": 0.34}, "most_limiting_step": "CH2CHCH* + H* → CH2CHCH2*, in the dose and purge of H2. Its barrier on the bare face is 1.36 eV. Made ten times faster both ways, it raises the growth a few cycles later from 0.0063 to 0.094, the most of 24 tried that pile up no residue. Over the last 20 of 200 more cycles the mean growth is 0.097 with that haste, and 0.0063 without."}}, "RPBE": {"outcomes": {"50 to 100 °C": "no growth of NiAl", "125 to 275 °C": "no growth of NiAl, with solid C favoured", "300 to 325 °C": "no growth of NiAl, with solid C favoured; the co-reactant by itself, from the clean face, goes on depositing its own metal", "350 to 450 °C": "the cycles deposit an excess of the co-reactant's metal, with solid C favoured; the co-reactant by itself, from the clean face, goes on depositing its own metal", "475 °C": "growth, off the film's composition, with solid C favoured; the co-reactant by itself, from the clean face, goes on depositing its own metal", "500 to 600 °C": "the cycles deposit an excess of the co-reactant's metal, off the film's composition, with solid C favoured; the co-reactant by itself, from the clean face, goes on depositing its own metal", "625 °C": "the cycles deposit an excess of the co-reactant's metal, off the film's composition, with solid C favoured; the co-reactant by itself, from the clean face, goes on depositing its own metal; the precursor by itself deposits more if its residues can form Ni3C (which is unstable to its elements at 300 °C, and so stands for an impure film)", "650 °C": "unlimited growth, off the film's composition, with solid C favoured; the co-reactant by itself, from the clean face, goes on depositing its own metal"}, "°C": [100, 150, 200, 250, 300, 350, 400], "Ni in a cycle": [0, 0, 0, 0, 0, 0, 0.025], "Al in a cycle": [0, 0, 0.01, 0, 0.0054, 2.5, 12], "Ni from the precursor alone, with no sink for its carbon": [0, 0, 0, 0, 0, 0, 0], "Ni from the precursor alone, if its residues can form solids, and its carbon graphite, with no barrier": [0, 0, 0, 0, 0, 0, 0], "atoms from Al(CH3)3 alone, in one dose after a long exposure of the clean face": [0.0064, 0, 0.0058, 0.0085, 0.22, 0.68, 6.3], "still_changing_in_the_last_cycle": "200 and 300 °C", "earlier_cycles_that_did_grow_where_the_last_doesn't,_if_ten_or_more": {"225 °C": 12}, "C left in broken ligands by its first dose": [12, 12, 12, 12, 12, 12, 12], "at_325_°C_where_the_cycles_give_no_growth": {"left_on_each_nm2": {"Al*": 9.6, "CHCHCH*": 4.0, "AlH*": 1.6, "Al(CH3)*": 1.3}, "most_limiting_step": "CH2CHCH* + H* → CH2CHCH2*, in the dose and purge of H2. Its barrier on the bare face is 1.21 eV. Made ten times faster both ways, it raises the growth a few cycles later from 0.0018 to 0.015, the most of 23 tried that pile up no residue. Over the last 20 of 200 more cycles the mean growth is 0.015 with that haste, and 0.0018 without."}}, "rev-vdW-DF2, if every adsorbate crowds every other": {"50 to 125 °C": "no growth of NiAl", "150 to 325 °C": "no growth of NiAl, with solid C favoured", "350 to 475 °C": "no growth of NiAl, with solid C favoured; the co-reactant by itself, from the clean face, goes on depositing its own metal", "500 to 575 °C": "growth, off the film's composition, with solid C favoured; the co-reactant by itself, from the clean face, goes on depositing its own metal", "600 to 650 °C": "unlimited growth, off the film's composition, with solid C favoured; the co-reactant by itself, from the clean face, goes on depositing its own metal"}}, "one_simulated_cycle": {"about": "Cycle 77 of rev-vdW-DF2's simulation at 400 °C, on each nm². Only the largest amounts are given.", "doses": [{"dose": "Ni(CH2CHCH2)2", "gases_given_off_less_taken_up": {"H2(g)": 0.042, "Ni(CH2CHCH2)2(g)": -0.028}, "left_after_its_purge": {"Al*": 10, "CHCHCH*": 4.9, "Al(CH3)*": 3.4}, "change_in_solids": {"Al(s)": -0.075, "NiAl3(s)": 0.022}}, {"dose": "Al(CH3)3", "gases_given_off_less_taken_up": {"CH3(g)": 11, "Al(CH3)3(g)": -5.0, "AlH(CH3)2(g)": 1.1, "H2(g)": 0.048, "Al(CH2CHCH2)(CH3)2(g)": 0.047}, "left_after_its_purge": {"Al*": 10, "Al(CH3)*": 5.0, "CHCHCH*": 4.9, "C*": 0.38}, "change_in_solids": {"Al(s)": 2.4}}, {"dose": "H2", "gases_given_off_less_taken_up": {"H2(g)": -0.75, "Al(CH3)3(g)": 0.53, "CH4(g)": 0.2, "AlH(CH3)2(g)": 0.07, "CH3(g)": 0.049, "C2H2(g)": 0.0052}, "left_after_its_purge": {"Al*": 10, "CHCHCH*": 4.9, "Al(CH3)*": 3.4}, "change_in_solids": {"Al(s)": 0.97}}]}, "simulated_window_up_to_400_°C": {"rev-vdW-DF2": "none", "r²SCAN+rVV10": "none", "optB88-vdW": "none", "RPBE": "none", "agreement": "No functional has one.", "rev-vdW-DF2, if every adsorbate crowds every other": "none"}}